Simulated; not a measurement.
{"formula": "NiPd9Cu2", "space_group": "P4/mmm", "property": "relaxed structure and formation energy", "method": {"name": "r²SCAN", "program": "dft", "known_error": "On magnetic metals in our tests, it missed measured formation enthalpies by 0.08 eV per atom and volumes by 2% on average. Its competing phases and elements may have used any of our builds. Put on one zero, their energies agreed within 0.13 meV per atom in nine of ten, but about one magnetic run in fifty ended in another state."}, "notes": ["A learned potential took the relaxation's first steps, and DFT finished it. No distortion of lower symmetry was looked for, except any that an order of spins or orbitals brings, so the crystal may be unstable against one.", "The hull is built from a list of measured and predicted phases of these elements, in the same method. Most of those were relaxed by a learned potential and then loosely by DFT, which in a few left the potential's cell as it was.", "In our tests the cohesive energies of 22 transition metals missed by 0.4 eV per atom on average, and a compound carries its elements' errors in proportion.", "The states at the Fermi level are averaged over about 0.1 eV.", "A label such as Pd1 counts that element's sites, in the structure's order.", "The formation energy is relative to ferromagnetic fcc Ni, fcc Pd (ferromagnetic in r²SCAN, unlike the real metal; the moments lower that metal by about 10 meV per Pd atom) and fcc Cu.", "Our list of phases has no other structure of this formula, so none was compared.", "r²SCAN can give a metal moments that are too large, or that the real one lacks, and can choose the wrong order."], "caution": "Some of these results are doubtful; see the notes after them.", "structure": {"cell": {"a": 3.841, "c": 11.496}, "sites": [["Ni", "1a", 0, 0, 0], ["Pd", "1c", 0.5, 0.5, 0], ["Pd", "2e", 0, 0.5, 0.5], ["Pd", "2h", 0.5, 0.5, 0.3328], ["Pd", "4i", 0, 0.5, 0.1658], ["Cu", "2g", 0, 0, 0.3335]], "relaxed_in": "r²SCAN", "before_relaxation": {"source": "a calculated one from the Alexandria database", "space_group": "P4/mmm", "cell": {"a": 3.878, "c": 11.642}, "sites": [["Ni", "1a", 0, 0, 0], ["Pd", "1c", 0.5, 0.5, 0], ["Pd", "2e", 0, 0.5, 0.5], ["Pd", "2h", 0.5, 0.5, 0.3326], ["Pd", "4i", 0, 0.5, 0.1651], ["Cu", "2g", 0, 0, 0.333]]}}, "values": {"formation_energy_eV_per_atom": -0.034, "energy_above_hull_meV_per_atom": 14, "cohesive_energy_eV_per_atom": 4.15, "band_gap_eV": 0.0, "states_at_fermi_level_per_eV_per_atom": 1.05, "unenhanced_sommerfeld_coefficient_mJ_per_K2_per_mol_of_atoms": 2.47, "density_g_per_cm3": 11.2, "volume_Å3_per_atom": 14.13, "magnetic_order": "antiferromagnetic", "kind_of_order_is_decided_in_this_method": false, "net_moment_μB_per_formula_unit": 0.0, "dimensions_of_bonding": 3, "is_polar": false, "nearest_neighbours_Å": {"Ni–Pd": 2.71, "Pd–Cu": 2.71, "Pd–Pd": 2.71}, "neighbours": {"Ni": "12 Pd (8 at 2.71 and 4 at 2.72 Å) [cuboctahedron]", "Pd1": "8 Pd at 2.71 Å and 4 Ni at 2.72 Å [cuboctahedron]", "Pd2": "4 Cu at 2.71 Å and 8 Pd at 2.72 Å [cuboctahedron]", "Pd3": "4 Cu at 2.72 Å and 8 Pd at 2.72 Å [cuboctahedron]", "Pd4": "2 Ni at 2.71 Å, 8 Pd (2 at 2.71 and 6 at 2.72 Å) and 2 Cu at 2.72 Å [cuboctahedron]", "Cu": "12 Pd (4 at 2.71 and 8 at 2.72 Å) [cuboctahedron]"}, "shortest_distances_of_other_pairs_Å": {"Cu–Cu": 3.83, "Ni–Cu": 3.83, "Ni–Ni": 3.84}, "lowest_mixture_of_other_formulas": [{"formula": "PdCu", "space_group": "Pm-3m", "share_of_atoms": 0.333, "formation_energy_eV_per_atom": -0.124, "structure_is_from": "the Materials Project"}, {"formula": "NiPd3", "space_group": "P4/mmm", "share_of_atoms": 0.333, "formation_energy_eV_per_atom": -0.023, "structure_is_by_analogy": true}, {"formula": "Pd", "share_of_atoms": 0.333}], "energy_above_that_mixture_meV_per_atom": 14}, "notes_on_the_results": {"notes": ["The relaxed crystal is itself among the listed phases, one from Alexandria.", "The magnetic order is undecided, since the lowest states are too close to rank with confidence.", "In its magnetic order, a distortion shifts atoms by up to 0.02 Å, which is averaged out in the structure that is given.", "The search for the ground state has two passes, and its times and messages cover both. That descent is used where it ends clearly lower. The competing phases had no such descent, so a magnetic one may have a lower state too, which would raise the crystal against it.", "The filling of the orbitals can lower the symmetry, and so split sites and k-points that would be equivalent. The space group, polarity and names of k-points here are those of the structure with any slight distortion averaged out. To within 0.01 Å, the relaxed atoms themselves have the space group P2/m."]}, "run_times": {"relaxation_and_ground_state": ["The learned potential PET-OMat, first guess at the structure, which DFT may not use (12 atoms): 6 s on 4 vCPUs (AMD EPYC).", "r²SCAN single point, 6 runs (12 atoms, spin-polarised): from 29 s (50 k-points) to 1.7 min (324 k-points, light settings) on 4 vCPUs, summing to 7.7 min.", "r²SCAN single point, 10 runs (spin-polarised): from 18 s (24 atoms, 100 k-points, light settings) to 9.5 min (48 atoms, 162 k-points) on 16 vCPUs, summing to 18 min.", "r²SCAN relaxation (12 atoms, 256 k-points, spin-polarised, 6 steps): 74 s on 16 vCPUs (AMD EPYC).", "r²SCAN relaxation (12 atoms, 256 k-points, spin-polarised, 6 steps): 5.8 min on 4 vCPUs (Intel Xeon).", "r²SCAN single point (12 atoms, 243 k-points, light settings): 16 s on 4 vCPUs (Intel Xeon).", "r²SCAN search for the lowest filling of the orbitals (12 atoms, 50 k-points, spin-polarised): 1.9 min on 4 vCPUs (Intel Xeon).", "r²SCAN relaxation, 2 runs (12 atoms, spin-polarised): 3.5 min (240 k-points, 5 steps) and 6.4 min (256 k-points, 6 steps) on 4 vCPUs (Intel Xeon).", "r²SCAN relaxation, 7 runs (spin-polarised): from 1.8 min (12 atoms, 616 k-points, 4 steps) to 7.2 min (48 atoms, 80 k-points, 5 steps) on 16 vCPUs (Intel Xeon), summing to 29 min.", "r²SCAN single point, 14 runs (light settings): from 46 s (12 atoms, 196 k-points) to 18 min (48 atoms, 81 k-points, spin-polarised) on 4 vCPUs (Intel Xeon), summing to 56 min.", "r²SCAN single point with band energies (24 atoms, 308 k-points, bands at 170 k-points, spin-polarised): 5.5 min on 16 vCPUs (Intel Xeon).", "Together these used 20 vCPU-hours."]}}